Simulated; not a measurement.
{"material": "amorphous SiO₂/largely crystalline HfO₂ with an oxide layer of 75% Ti and 25% C", "family": "dipole layers between amorphous silica and largely crystalline hafnia", "design": {"dopant": "Ti", "codopant": "C", "share": 25}, "added_cations_1e14_per_cm2": {"C": 1.81, "Ti": 5.44}, "method": "Learned potentials made this structure. NEP89 quenched the two films, and PET-MAD relaxed them, and then, with every mass set to 25 u, melted the middle of the stack at 5000 K, held it at 3200 K for 4.5 ps, cooled it to 1400 K in 9 ps and then to 100 K, and relaxed it. r²SCAN at 500 eV (PAW, Γ point, dipole correction) then relaxed it for up to 12 steps, towards 0.12 eV/Å. Atoms tagged 0 stayed where the potentials put them, and those tagged 2 moved as one body. The undoped stacks' and crystalline oxides' values were calculated beforehand in the DFT code, with the same PAW files. A threshold shift is the vacuum step of a blank, which is the same stack with a layer of HfO₂, less this stack's. In trials with C alone, no chain of bonds joined the silica to the hafnia in 12 of 16 cells. The shift of such a cell is that of two separate faces with the oxide between them, and not of a bonded gate stack. About half of the carbon was free CO₂.", "check_against_measurements": "This method missed its check: for six elements, differences between mean shifts were 0.32 V off, where 0.25 was allowed and predicting no change gives 0.44. That supports a large change's direction, and not its size. The other quantities are unchecked. No measured shift was compared for C. Measured with Ti alone, in other stacks: about +0.25 V for 1 nm of its oxide (Maeng et al., Applied Physics Letters 96, 082905, 2010).", "limits": "There is no silicon channel, gate metal or fixed charge, and the layer was put at the interface by hand. The potentials have no explicit long-range electrostatics. PET-MAD's energies favour large dipoles more than r²SCAN's do, so it probably exaggerates differences between layers. The slab's free faces can set its gap. The melt's height is fixed by an assumed volume for each oxide, which the added thickness mostly repeats.", "note": "This is one small glass. Its step scatters from glass to glass by 0.6 to 1.2 V, depending on the layer, so only the mean of many is a prediction. A state's shares are as the DFT code divides it among the atoms, and another division would give other shares.", "zero_of_the_shifts": "The blank only adds HfO₂ to HfO₂, which should shift nothing, yet its vacuum step lies 0.26 ± 0.05 V from that of the stack with no layer, for an unknown cause. So the zero of these shifts is unsure by about that much, and those from the blank were mostly more negative than the measured ones. This layer's mean shift is negative from the blank and positive from the stack with no layer, so the calculation doesn't show which way it moves a threshold.", "threshold_shift_of_all_cells_V": {"mean": -0.143, "standard_error": 0.059, "cells": 124, "mean_from_the_stack_with_no_layer": 0.131}, "r2SCAN": {"vacuum_step_hafnia_less_silica_eV": -0.829, "slab_gap_eV": 2.881, "highest_filled_state_shares": {"Si": 0.0, "O": 0.95, "Hf": 0.05, "Ti": 0.0, "C": 0.0}, "lowest_empty_state_shares": {"Si": 0.01, "O": 0.21, "Hf": 0.01, "Ti": 0.77, "C": 0.0}, "threshold_shift_V": 0.208, "largest_force_left_eV_per_angstrom": 0.084, "dopants": {"C": {"effective_coordination_number": 1.99, "oxygen_bond_angstrom": 1.161, "share_of_its_oxygens_on_Si": 0.0, "share_of_its_oxygens_on_Hf": 0.25}, "Ti": {"effective_coordination_number": 4.03, "oxygen_bond_angstrom": 1.834, "share_of_its_oxygens_on_Si": 0.33, "share_of_its_oxygens_on_Hf": 0.39}}, "Si_O_Si_bridges": 45, "oxygens_on_one_Si": 6, "O_O_bonds": 0}, "structure_from_the_learned_potentials": {"cell_angstrom": [10.5, 10.5, 30.0], "elements": "Si O O Si Si O O O O Si O O O Si O Si O Si O O O O Si O Si Si Si Si O O Si O O O Si Si Si Si O O O O Si O O O Si O O O O O O O O Si O O O O O O O O O Si O Si O Si O Si O O O Hf O O Hf O Hf Hf Hf O O Hf Hf O Hf O O O Hf O Hf O O O O O Hf Hf O O Hf O Hf O O O O O O Hf Hf O O Hf O O O O O Hf O Hf O O O Hf O Hf O O O Hf Hf O O Hf O O O O Ti Ti O Ti Ti O O O Ti Ti O O O O O O O O O O C O C O", "tags": "011110101110101011011100011100110011010010000101001111111101111000100001212211212121211222211211112122212211112111122122121122222212211212112121111111111111111111111111", "positions_angstrom": [[6.169, 8.598, 8.77], [0.506, 0.214, 11.918], [9.884, 3.012, 10.357], [9.753, 10.056, 11.144], [8.669, 5.56, 13.686], [3.147, 6.063, 7.011], [5.231, 5.851, 11.911], [7.966, 6.501, 6.268], [5.38, 7.935, 10.045], [7.844, 8.098, 12.291], [7.475, 5.827, 18.412], [3.481, 0.656, 8.431], [7.772, 5.007, 14.924], [1.668, 5.991, 7.701], [3.771, 7.908, 12.182], [1.436, 3.488, 6.402], [2.07, 9.246, 13.382], [1.816, 0.272, 12.874], [7.749, 8.847, 8.962], [10.176, 5.893, 14.199], [5.025, 1.113, 10.453], [1.317, 7.497, 11.57], [9.06, 3.06, 6.748], [9.16, 4.525, 7.392], [2.323, 1.757, 8.619], [10.151, 4.149, 11.51], [4.017, 4.765, 12.089], [1.539, 6.193, 10.656], [2.502, 4.258, 5.389], [5.231, 5.897, 5.611], [8.856, 7.892, 9.634], [8.815, 4.588, 12.381], [0.892, 1.212, 9.14], [1.892, 6.64, 9.181], [5.172, 7.469, 11.581], [0.964, 0.337, 15.599], [6.396, 6.218, 6.755], [2.307, 7.769, 12.812], [6.425, 4.864, 7.692], [9.197, 1.808, 7.781], [8.188, 7.101, 13.493], [5.918, 7.503, 7.611], [6.14, 3.351, 7.115], [2.119, 2.193, 7.066], [5.834, 2.175, 8.185], [2.899, 2.649, 9.861], [3.899, 4.96, 6.038], [2.806, 5.317, 11.156], [10.445, 3.09, 5.807], [4.702, 3.563, 6.366], [2.032, 6.508, 13.796], [2.976, 1.072, 12.068], [0.148, 5.402, 10.626], [1.272, 4.447, 15.322], [7.279, 9.469, 14.957], [3.83, 2.023, 11.072], [4.575, 3.31, 11.686], [9.052, 0.647, 10.17], [7.493, 2.953, 6.233], [3.322, 4.441, 13.535], [8.164, 7.239, 10.948], [10.088, 8.824, 10.118], [1.702, 1.014, 14.309], [9.209, 6.753, 8.599], [0.376, 6.528, 6.781], [5.028, 0.92, 8.849], [8.689, 9.477, 12.244], [9.854, 1.72, 9.264], [5.696, 10.062, 8.349], [9.309, 6.097, 7.151], [1.32, 4.409, 7.762], [1.748, 4.842, 13.799], [7.403, 10.136, 22.793], [5.763, 6.214, 20.612], [2.149, 2.401, 24.559], [5.653, 3.772, 23.084], [6.4, 7.162, 16.28], [2.1, 3.671, 17.58], [3.905, 6.356, 24.186], [2.104, 0.96, 20.78], [2.153, 3.771, 23.086], [5.815, 10.083, 19.182], [9.152, 9.023, 23.086], [9.153, 0.928, 20.797], [5.656, 5.211, 24.61], [7.444, 2.084, 20.513], [0.427, 7.223, 20.483], [7.401, 7.611, 22.602], [0.405, 6.358, 24.186], [0.4, 7.61, 22.602], [9.153, 7.652, 24.559], [5.501, 8.762, 20.803], [2.046, 9.994, 19.321], [5.655, 10.461, 24.609], [2.388, 4.725, 19.295], [3.882, 0.428, 19.082], [2.263, 6.243, 20.774], [9.195, 3.514, 20.941], [2.15, 7.651, 24.561], [3.338, 8.384, 18.552], [2.152, 9.022, 23.088], [7.405, 6.357, 24.185], [3.898, 7.61, 22.603], [9.132, 7.192, 16.254], [0.403, 1.108, 24.184], [0.403, 10.135, 22.796], [0.339, 2.027, 20.491], [2.242, 8.757, 20.929], [0.388, 0.585, 19.001], [7.46, 0.701, 18.982], [0.399, 2.359, 22.6], [4.01, 5.876, 18.904], [0.527, 5.635, 19.106], [9.149, 4.664, 19.187], [7.428, 7.388, 20.511], [9.153, 10.461, 24.61], [3.896, 2.359, 22.6], [5.692, 4.636, 19.319], [0.405, 4.887, 22.797], [2.154, 10.46, 24.61], [1.921, 10.024, 16.695], [5.65, 2.402, 24.555], [2.074, 3.472, 20.847], [3.906, 7.356, 20.402], [2.156, 5.209, 24.611], [3.903, 1.108, 24.184], [9.15, 2.402, 24.555], [3.903, 4.886, 22.796], [5.651, 7.652, 24.558], [9.153, 3.773, 23.084], [5.699, 0.997, 20.738], [7.404, 1.109, 24.182], [3.902, 10.135, 22.796], [0.394, 8.576, 19.049], [4.113, 3.346, 19.099], [5.652, 9.023, 23.085], [3.912, 1.954, 20.516], [7.398, 2.362, 22.599], [5.729, 3.528, 21.008], [9.162, 9.949, 19.262], [9.154, 5.211, 24.61], [9.143, 8.704, 20.97], [7.404, 4.888, 22.794], [8.984, 9.845, 17.219], [2.782, 8.368, 16.767], [5.766, 8.812, 15.774], [4.748, 2.682, 15.549], [0.54, 3.274, 16.972], [0.202, 6.022, 15.941], [10.374, 3.059, 18.742], [8.349, 2.008, 13.988], [0.852, 4.011, 12.662], [7.694, 6.021, 16.536], [8.899, 9.067, 15.72], [9.059, 6.196, 20.548], [10.381, 9.801, 14.968], [9.694, 4.771, 16.96], [6.255, 8.33, 12.426], [7.395, 3.463, 19.037], [7.708, 2.275, 16.199], [7.404, 8.659, 19.034], [1.524, 7.095, 16.545], [5.629, 4.373, 16.864], [0.299, 1.623, 16.312], [5.18, 3.516, 16.201], [3.98, 8.323, 15.445], [8.029, 2.141, 15.092], [5.537, 9.778, 17.186]]}, "structure_after_r2SCAN": {"cell_angstrom": [10.5, 10.5, 30.0], "elements": "Si O O Si Si O O O O Si O O O Si O Si O Si O O O O Si O Si Si Si Si O O Si O O O Si Si Si Si O O O O Si O O O Si O O O O O O O O Si O O O O O O O O O Si O Si O Si O Si O O O Hf O O Hf O Hf Hf Hf O O Hf Hf O Hf O O O Hf O Hf O O O O O Hf Hf O O Hf O Hf O O O O O O Hf Hf O O Hf O O O O O Hf O Hf O O O Hf O Hf O O O Hf Hf O O Hf O O O O Ti Ti O Ti Ti O O O Ti Ti O O O O O O O O O O C O C O", "tags": "011110101110101011011100011100110011010010000101001111111101111000100001212211212121211222211211112122212211112111122122121122222212211212112121111111111111111111111111", "positions_angstrom": [[6.169, 8.598, 8.77], [0.52, 0.235, 11.935], [9.915, 3.011, 10.372], [9.776, 10.056, 11.16], [8.754, 5.549, 13.741], [3.147, 6.063, 7.011], [5.26, 5.895, 11.924], [7.966, 6.501, 6.268], [5.389, 7.943, 10.04], [7.88, 8.061, 12.304], [7.697, 5.852, 18.459], [3.481, 0.656, 8.431], [7.967, 4.986, 15.049], [1.668, 5.991, 7.701], [3.8, 7.98, 12.154], [1.436, 3.488, 6.402], [2.093, 9.284, 13.387], [1.839, 0.311, 12.884], [7.749, 8.847, 8.962], [10.258, 6.001, 14.174], [5.03, 1.126, 10.448], [1.343, 7.522, 11.572], [9.06, 3.06, 6.748], [9.16, 4.525, 7.392], [2.323, 1.757, 8.619], [10.197, 4.141, 11.537], [4.06, 4.796, 12.083], [1.558, 6.209, 10.668], [2.502, 4.258, 5.389], [5.231, 5.897, 5.611], [8.868, 7.902, 9.632], [8.884, 4.553, 12.449], [0.892, 1.212, 9.14], [1.892, 6.64, 9.181], [5.203, 7.51, 11.587], [1.092, 0.471, 15.659], [6.396, 6.218, 6.755], [2.346, 7.818, 12.8], [6.425, 4.864, 7.692], [9.197, 1.808, 7.781], [8.122, 7.02, 13.491], [5.918, 7.503, 7.611], [6.14, 3.351, 7.115], [2.119, 2.193, 7.066], [5.834, 2.175, 8.185], [2.914, 2.67, 9.834], [3.899, 4.96, 6.038], [2.839, 5.353, 11.164], [10.445, 3.09, 5.807], [4.702, 3.563, 6.366], [2.125, 6.55, 13.788], [2.979, 1.107, 12.044], [0.173, 5.407, 10.654], [1.356, 4.525, 15.32], [7.395, 9.496, 15.127], [3.842, 2.052, 11.057], [4.596, 3.346, 11.642], [9.063, 0.65, 10.19], [7.493, 2.953, 6.233], [3.395, 4.464, 13.538], [8.204, 7.229, 10.947], [10.1, 8.84, 10.105], [1.781, 1.081, 14.307], [9.209, 6.753, 8.599], [0.376, 6.528, 6.781], [5.028, 0.92, 8.849], [8.756, 9.427, 12.278], [9.854, 1.72, 9.264], [5.696, 10.062, 8.349], [9.309, 6.097, 7.151], [1.32, 4.409, 7.762], [1.827, 4.885, 13.792], [7.644, 10.211, 22.962], [6.01, 6.29, 20.721], [2.39, 2.476, 24.727], [5.894, 3.847, 23.252], [6.455, 7.121, 16.388], [2.384, 3.981, 17.583], [4.146, 6.431, 24.355], [2.337, 1.036, 20.97], [2.394, 3.846, 23.254], [6.064, 10.165, 19.372], [9.393, 9.097, 23.255], [9.399, 1.021, 20.961], [5.896, 5.285, 24.778], [7.684, 2.173, 20.679], [0.643, 7.318, 20.646], [7.642, 7.685, 22.77], [0.646, 6.432, 24.355], [0.641, 7.684, 22.77], [9.393, 7.727, 24.728], [5.73, 8.832, 20.97], [2.274, 10.084, 19.511], [5.895, 10.536, 24.778], [2.584, 4.804, 19.449], [4.117, 0.494, 19.262], [2.492, 6.316, 20.937], [9.452, 3.606, 21.077], [2.391, 7.726, 24.73], [3.443, 8.444, 18.659], [2.393, 9.096, 23.256], [7.645, 6.432, 24.354], [4.138, 7.684, 22.771], [9.239, 7.275, 16.282], [0.644, 1.183, 24.352], [0.644, 10.21, 22.964], [0.587, 2.132, 20.652], [2.478, 8.829, 21.096], [0.632, 0.697, 19.157], [7.692, 0.797, 19.148], [0.64, 2.434, 22.768], [4.216, 5.946, 19.072], [0.751, 5.77, 19.275], [9.389, 4.761, 19.308], [7.646, 7.489, 20.7], [9.394, 10.535, 24.778], [4.137, 2.434, 22.769], [5.907, 4.7, 19.453], [0.645, 4.961, 22.965], [2.394, 10.534, 24.779], [2.064, 10.129, 16.709], [5.891, 2.477, 24.724], [2.31, 3.552, 21.018], [4.115, 7.424, 20.547], [2.396, 5.284, 24.78], [4.144, 1.183, 24.353], [9.391, 2.477, 24.724], [4.144, 4.96, 22.965], [5.891, 7.727, 24.726], [9.394, 3.848, 23.252], [5.94, 1.076, 20.918], [7.644, 1.184, 24.351], [4.143, 10.21, 22.965], [0.615, 8.681, 19.22], [4.306, 3.408, 19.256], [5.893, 9.098, 23.254], [4.147, 2.028, 20.692], [7.639, 2.436, 22.768], [5.95, 3.61, 21.155], [9.407, 10.048, 19.438], [9.395, 5.286, 24.778], [9.388, 8.785, 21.142], [7.645, 4.963, 22.962], [9.191, 9.924, 17.395], [2.89, 8.478, 16.865], [5.902, 8.824, 15.96], [4.627, 2.592, 15.921], [0.821, 3.452, 17.073], [0.329, 6.124, 15.923], [10.755, 3.229, 18.895], [8.661, 1.968, 14.022], [0.923, 4.034, 12.675], [7.838, 6.071, 16.614], [9.039, 9.176, 15.884], [9.253, 6.283, 20.657], [10.455, 9.965, 15.07], [9.953, 4.9, 17.08], [6.304, 8.37, 12.4], [7.639, 3.541, 19.199], [7.674, 2.145, 16.118], [7.649, 8.75, 19.217], [1.616, 7.218, 16.54], [5.72, 4.321, 17.022], [0.545, 1.784, 16.416], [5.154, 3.444, 16.477], [4.11, 8.453, 15.564], [8.165, 2.06, 15.067], [5.729, 9.747, 17.405]]}, "run_times": ["melt and quench of 2 cells with the learned potential PET-MAD, 64 runs (168 atoms): 2,254 to 6,858 s each on 4 vCPUs (AMD EPYC, Intel Xeon).", "r²SCAN relaxation, 124 runs (168 atoms): 97 to 1,110 s each on 16 vCPUs (AMD EPYC, Intel Xeon).", "HSE06 single point, 4 runs (168 atoms): 434 to 783 s each on 16 vCPUs (AMD EPYC, Intel Xeon)."]}